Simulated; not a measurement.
{"formula": "Ca7IrN6", "space_group": "Ibam", "property": "effective masses", "method": {"name": "r²SCAN without spin–orbit coupling or phonons, as the bare bands' conductivity masses, averaged over each edge's carriers at 300 K", "program": "The DFT code and BoltzTraP2 26.3.1"}, "notes": ["A carrier's mass is the harmonic mean over directions.", "The distance to the next band is the least at one k-point, among the states within 0.1 eV of the edge.", "The masses are averaged over magnetic domains.", "Spin–orbit coupling on its heavy atoms can change the masses markedly.", "The moments are held in their order, which a real crystal may have lost at 300 K. Another order, even of nearly the same energy, can halve or double a heavy mass.", "Values are capped at 50 mₑ. A heavier mass is only rough, and the interpolation's noise can make it far too light.", "The remaining notes are on the crystal's structure and ground state.", "With spin–orbit coupling a gap in r²SCAN is usually too narrow, so it needn't be nearer the real one than the gap without.", "The magnetic orders were compared without spin–orbit coupling, which is strong on Ir, and can change which is lowest.", "r²SCAN can choose the wrong magnetic order, or give one to a crystal that really has none."], "caution": "Some of these results are doubtful; see the notes after them.", "values": {"electron_mass_mₑ": 4.4, "electron_masses_by_direction_mₑ": {"along a": 2.1, "along b": 5.1, "along c": "over 50"}, "electron_density_of_states_mass_mₑ": 8.3, "effective_density_of_conduction_states_at_300_K_per_cm3": 6e+20, "distance_to_the_next_conduction_band_of_its_spin_eV": 0.0, "hole_mass_mₑ": 3.4, "hole_masses_by_direction_mₑ": {"along a": 1.4, "along b": 7.6, "along c": 37}, "hole_density_of_states_mass_mₑ": 6.3, "effective_density_of_valence_states_at_300_K_per_cm3": 4e+20, "distance_to_the_next_valence_band_of_its_spin_eV": 0.0}, "structure": {"cell": {"a": 6.366, "b": 11.666, "c": 12.074}, "sites": [["Ca", "4a", 0, 0, 0.25], ["Ca", "8j", 0.2238, 0.0461, 0], ["Ca", "16k", 0.127, 0.2799, 0.1307], ["Ir", "4b", 0.5, 0, 0.25], ["N", "8j", 0.1074, 0.8502, 0], ["N", "16k", 0.203, 0.3828, 0.3032]], "relaxed_in": "r²SCAN", "starting_structure": "a calculated one from the Materials Project"}, "ground_state": {"method": "r²SCAN", "program": "dft", "energy_above_hull_meV_per_atom": 86, "magnetic_order": "antiferromagnetic"}, "notes_on_the_results": {"notes": ["Electrons: 2.12 mₑ along a, 5.10 along b and 52 along c, with a harmonic mean of 4.37. Their density-of-states mass, with all bands and valleys, is 8.27 mₑ. At the edge's own wavevector, the next band of its spin lies 0.07 eV higher. Among the states within 0.1 eV of the edge, that vertical distance falls to zero.", "The gap of these bands, 0.49 eV, is well under HSE06's, 1.25, but HSE06 can overstate the gaps of such compounds, so either may be the nearer.", "The real crystal may be a metal, without these band edges.", "The magnetic cell is twice as large as the crystal's primitive cell. That folds the bands, so the next band can be the same one, brought from another wavevector.", "The remaining notes are on the crystal's structure and ground state.", "In its magnetic order, a distortion shifts atoms by up to 0.01 Å, which is averaged out in the structure that is given.", "The ground state's band edges weren't searched for again with spin–orbit coupling, so its gap with that may be too wide.", "Without a U, the gap in r²SCAN of a compound with moments on an open d shell can be several times too narrow."], "on_the_method": {"known_error": "We have no test on magnets or on bands as narrow as its electrons' and holes', whose masses depend strongly on the functional, and whose real carriers often hop as small polarons."}}, "run_times": {"this_property": ["r²SCAN single point with band energies, 9 runs (56 atoms, 45 k-points, spin-polarised): from 33 s (bands at 2 k-points) to 6.1 min (bands at 256 k-points) on 16 vCPUs (AMD EPYC), summing to 29 min.", "BoltzTraP2, band interpolation and Boltzmann transport (56 atoms, 24 bands, 432 irreducible k-points): 15 s on 4 vCPUs (AMD EPYC).", "Together these used 7.9 vCPU-hours."]}}